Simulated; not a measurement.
{"formula": "RbCuUSe3", "space_group": "Cmcm", "property": "orbital make-up of the electronic states", "method": {"name": "r²SCAN+rVV10, with Löwdin's projections of the states", "program": "our DFT code", "known_error": "In our tests on 61 crystals, our DFT code and VASP agreed within 0.05 eV on a centre and 1 point on a share nine times in ten, but another choice of orbitals often changes a share by 10 to 60% of itself, and typically moves a centre by 0.1 eV, or by 0.3 for an early metal's d and 0.7 for a metal's p."}, "notes": ["Our DFT code projects the states on free atoms' orbitals, made orthogonal by Löwdin's method, and our own script averages over energy, so counts and shares are approximate.", "A shell's centre is the mean energy of the middle 80% of its filled states, over all its element's atoms, and its marks are the means around their 10% and 90% points. Its count includes its share of the bonds, so a formally empty shell has one too.", "Energies are from the valence-band top, and states are counted down to −12 eV, or −17 for Rb 4p, U 6d and Se 4p. A shell may have gaps between its marks, so its centre is a mean and needn't be a level. Weight in a distant band can pull a mark far out, and the centre too.", "In reality the 5f states of U are much changed by spin–orbit coupling and by correlation, which are left out, so their figures are only a rough guide.", "The shares of the highest filled and the lowest empty state are means over any states that are degenerate with them. Those within 0.3 eV can differ, since a flatter band nearby can outweigh that state.", "The rest of the states lies in shells that aren't named, such as most elements' outer s, or in no orbital, as between the atoms. Most metals' empty p shells aren't projected on, so their neighbours' counts and shares take in part of that weight.", "The d shell of U is wide enough to take in part of the neighbours' states, so its weight in the filled states can be too high.", "These states are calculated without spin–orbit coupling, which would split Rb 4p and Se 4p, and could mix or swap the make-up of the band edges.", "The remaining notes are on the crystal's structure and ground state.", "A partly filled 5f shell has several states in r²SCAN, and a calculation can end in one that is up to 0.1 eV per atom above the lowest, with another gap and another ranking of the magnetic orders.", "The ground state's moments on uranium are the spins alone, without the orbital moments that spin–orbit coupling brings. The real moments on uranium, and their order, may be quite different, or they may vanish.", "r²SCAN puts the filled 5f levels of uranium too high and the empty ones too low, so the real gap may be much wider than r²SCAN's.", "With spin–orbit coupling a gap in r²SCAN+rVV10 is usually too narrow, so it needn't be nearer the real one than the gap without.", "r²SCAN+rVV10 can choose the wrong magnetic order, or give one to a crystal that really has none."], "caution": "The crystal's structure or ground state is in some doubt; see the notes after the results.", "values": {"filled_shells": {"Rb 4p": {"electrons_per_atom": 6.0, "centre_eV": -11.23, "lower_mark_eV": -11.4, "upper_mark_eV": -11.2}, "Cu 3d": {"electrons_per_atom": 9.7, "centre_eV": -2.32, "lower_mark_eV": -3.6, "upper_mark_eV": -1.1}, "U 6d": {"electrons_per_atom": 2.5, "centre_eV": null, "lower_mark_eV": null, "upper_mark_eV": -1.6}, "U 5f": {"electrons_per_atom": 2.9, "centre_eV": -0.69, "lower_mark_eV": -2.5, "upper_mark_eV": -0.1}, "Se 4p": {"electrons_per_atom": 4.6, "centre_eV": -2.88, "lower_mark_eV": -4.5, "upper_mark_eV": -1.2}}, "shares_within_0.3_eV_of_the_valence_band_top_percent": {"U 5f": 87, "Se 4p": 9, "Cu 3d": 1, "U 6d": 1, "the rest": 1}, "shares_within_0.3_eV_of_the_conduction_band_bottom_percent": {"U 5f": 83, "Se 4p": 7, "U 6d": 6, "Cu 3d": 2, "the rest": 3}, "shares_of_the_highest_filled_state_percent": {"U 5f": 82, "Se 4p": 17, "the rest": 1}, "shares_of_the_lowest_empty_state_percent": {"U 5f": 86, "Se 4p": 6, "Cu 3d": 3, "U 6d": 2, "the rest": 3}, "other_spins_edge_below_the_valence_band_top_eV": 0.58, "other_spins_edge_above_the_conduction_band_bottom_eV": 0.99, "top_and_bottom_have_opposite_spins": false}, "structure": {"cell": {"a": 4.103, "b": 14.897, "c": 10.718}, "sites": [["Rb", "4c", 0, 0.2572, 0.25], ["Cu", "4c", 0, 0.5353, 0.25], ["U", "4a", 0, 0, 0], ["Se", "4c", 0, 0.9402, 0.25], ["Se", "8f", 0, 0.3745, 0.5621]], "relaxed_in": "r²SCAN+rVV10", "starting_structure": "a calculated one from the Open Quantum Materials Database"}, "ground_state": {"method": "r²SCAN+rVV10", "program": "our DFT code", "energy_above_hull_meV_per_atom": 0, "magnetic_order": "ferromagnetic", "kind_of_order_is_decided_in_this_method": false}, "notes_on_the_results": {"notes": ["Part of U 6d lies far down, among the s bands, which pull its lower mark down to −13.0 eV, and can pull its centre too, which comes out at −4.42 eV, so neither is given as a value.", "The highest energy at which Rb 4p holds most of the states is −11.07 eV, and the next band begins 5.45 eV above that.", "The remaining notes are on the crystal's structure and ground state.", "The magnetic order is undecided, since the lowest states are too close to rank with confidence."]}, "run_times": {"this_property": ["Our DFT code, r²SCAN+rVV10 single point with density of states (12 atoms, 192 k-points, 1,176-point k-mesh for the density of states, spin-polarised): 3.9 min on 16 vCPUs (AMD EPYC)."]}}